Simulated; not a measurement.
{"material": "amorphous SiO₂/largely crystalline HfO₂ with an oxide layer of 50% Ge and 50% Ho", "family": "dipole layers between amorphous silica and largely crystalline hafnia", "design": {"dopant": "Ho", "codopant": "Ge", "share": 50}, "added_cations_1e14_per_cm2": {"Ge": 3.63, "Ho": 3.63}, "method": "Learned potentials made this structure. NEP89 quenched the two films, and PET-MAD relaxed them, and then, with every mass set to 25 u, melted the middle of the stack at 5000 K, held it at 3200 K for 4.5 ps, cooled it to 1400 K in 9 ps and then to 100 K, and relaxed it. r²SCAN in our DFT code at 500 eV (PAW, Γ point, dipole correction) then relaxed it for up to 12 steps, towards 0.12 eV/Å. Atoms tagged 0 stayed where the potentials put them, and those tagged 2 moved as one body. The undoped stacks' and crystalline oxides' values were calculated beforehand in our DFT code, with the same PAW files. A threshold shift is the vacuum step of a blank, which is the same stack with a layer of HfO₂, less this stack's. The learned potential is poor for open 4f shells, so it melted Y in place of Ho, and only the DFT relaxation tells the two apart. There Ho is trivalent, with its 4f electrons held in the core, so their levels are left out of the gap.", "check_against_measurements": "This method missed its check: for six elements, differences between mean shifts were 0.32 V off, where 0.25 was allowed and predicting no change gives 0.44. That supports a large change's direction, and not its size. The other quantities are unchecked. No measured shift was compared for Ge. No measured shift was compared for Ho.", "limits": "There is no silicon channel, gate metal or fixed charge, and the layer was put at the interface by hand. The potentials have no explicit long-range electrostatics. PET-MAD's energies favour large dipoles more than r²SCAN's do, so it probably exaggerates differences between layers. The slab's free faces can set its gap. The melt's height is fixed by an assumed volume for each oxide, which the added thickness mostly repeats.", "note": "This is one small glass. Its step scatters from glass to glass by 0.6 to 1.2 V, depending on the layer, so only the mean of many is a prediction. A state's shares are as our DFT code divides it among the atoms, and another division would give other shares.", "caution": "Some of these results are doubtful; see the notes after them.", "zero_of_the_shifts": "The blank only adds HfO₂ to HfO₂, which should shift nothing, yet its vacuum step lies 0.26 ± 0.05 V from that of the stack with no layer, for an unknown cause. So the zero of these shifts is unsure by about that much, and those from the blank were mostly more negative than the measured ones. This layer's mean shift is negative from the blank and positive from the stack with no layer, so the calculation doesn't show which way it moves a threshold.", "threshold_shift_of_all_cells_V": {"mean": -0.225, "standard_error": 0.069, "cells": 126, "mean_from_the_stack_with_no_layer": 0.033}, "r2SCAN": {"vacuum_step_hafnia_less_silica_eV": -1.136, "slab_gap_eV": 4.118, "highest_filled_state_shares": {"Si": 0.0, "O": 0.95, "Hf": 0.04, "Ge": 0.0, "Ho": 0.0}, "lowest_empty_state_shares": {"Si": 0.03, "O": 0.6, "Hf": 0.09, "Ge": 0.22, "Ho": 0.06}, "threshold_shift_V": -0.237, "largest_force_left_eV_per_angstrom": 0.101, "dopants": {"Ge": {"effective_coordination_number": 3.92, "oxygen_bond_angstrom": 1.756, "share_of_its_oxygens_on_Si": 0.56, "share_of_its_oxygens_on_Hf": 0.44}, "Ho": {"effective_coordination_number": 4.88, "oxygen_bond_angstrom": 2.197, "share_of_its_oxygens_on_Si": 0.4, "share_of_its_oxygens_on_Hf": 0.7}}, "Si_O_Si_bridges": 40, "oxygens_on_one_Si": 17, "O_O_bonds": 0}, "structure_from_the_learned_potentials": {"cell_angstrom": [10.5, 10.5, 29.0], "elements": "Si Si Si O Si O Si O O O O Si Si Si Si O O Si O Si Si O O Si O Si O O Si O O Si O Si O Si Si O Si Si Si O O O O O O O O Si O O O O Si O O O O O O O O O O O O O O O O O O Hf Hf O O O O O O O O O Hf O O O O O O O O Hf O O O Hf O Hf O O Hf O Hf Hf Hf O O O Hf O O Hf Hf O O Hf O O Hf Hf O O O Hf Hf O O Hf Hf O Hf O O O O Hf Hf O O Hf O O O O O O O Ge O Ge O O O O O O Ho Ho Ge O O Ge Ho Ho", "tags": "1011110001110111010111011010011010000100011100000101010010010000010101112111121121112221222121112212112211222222221122221121211112112121121212211111111111111111111111", "positions_angstrom": [[4.604, 7.158, 13.401], [4.583, 10.281, 6.058], [4.519, 6.319, 10.413], [0.842, 10.498, 11.061], [2.116, 6.957, 15.512], [8.237, 3.749, 10.036], [7.96, 3.932, 8.444], [3.571, 0.845, 5.3], [2.392, 4.998, 7.562], [2.02, 4.649, 12.633], [5.746, 6.983, 9.573], [7.986, 0.013, 12.997], [2.43, 1.911, 5.817], [5.366, 2.117, 15.088], [4.346, 3.313, 10.241], [2.96, 0.82, 9.809], [4.439, 0.126, 7.661], [1.659, 3.568, 11.44], [9.932, 1.533, 7.316], [9.271, 4.804, 11.174], [9.86, 10.03, 10.647], [4.186, 6.96, 11.849], [4.771, 2.489, 8.839], [2.295, 0.663, 11.272], [5.038, 4.768, 10.425], [3.667, 1.329, 8.463], [3.154, 6.484, 9.612], [2.744, 3.464, 5.389], [8.448, 7.494, 6.615], [7.93, 9.829, 14.414], [1.922, 2.06, 12.032], [3.612, 7.319, 6.345], [3.42, 7.084, 14.496], [7.721, 10.218, 5.877], [0.664, 5.128, 5.696], [2.115, 6.365, 8.394], [6.062, 6.389, 8.084], [9.976, 5.913, 12.27], [2.249, 4.91, 5.937], [8.604, 1.15, 8.17], [9.87, 1.815, 5.713], [2.746, 3.641, 10.238], [10.066, 8.552, 10.103], [8.944, 9.788, 11.947], [9.361, 3.34, 5.375], [0.924, 1.578, 5.248], [7.606, 2.42, 7.985], [9.434, 7.773, 7.893], [8.337, 8.736, 5.574], [9.839, 7.164, 9.334], [4.711, 6.505, 7.223], [3.358, 10.248, 12.114], [7.852, 10.403, 7.489], [6.492, 3.137, 14.236], [9.651, 4.77, 6.119], [9.295, 4.494, 7.691], [0.703, 6.358, 9.108], [6.132, 10.405, 5.531], [3.072, 6.178, 5.289], [8.903, 6.08, 10.103], [4.128, 8.732, 5.759], [7.008, 7.414, 7.309], [8.808, 6.131, 5.785], [6.715, 4.896, 8.073], [2.352, 7.602, 7.355], [4.742, 0.947, 14.169], [8.712, 0.802, 5.133], [5.244, 8.654, 13.504], [2.51, 1.845, 7.444], [9.054, 0.658, 9.692], [6.498, 0.191, 12.204], [0.147, 3.842, 10.926], [8.654, 1.718, 23.793], [0.476, 8.858, 17.928], [8.431, 10.487, 19.77], [2.253, 5.581, 16.339], [9.646, 0.278, 18.056], [8.624, 3.469, 21.839], [4.396, 5.149, 20.167], [7.141, 0.081, 18.19], [0.969, 8.704, 23.867], [9.333, 8.817, 16.585], [7.245, 1.725, 20.051], [7.385, 5.257, 19.949], [4.778, 5.206, 22.323], [8.657, 8.71, 23.803], [8.621, 10.457, 21.847], [5.77, 6.003, 13.536], [5.898, 3.459, 22.027], [3.408, 1.71, 23.805], [8.627, 6.968, 21.838], [4.505, 1.703, 20.148], [0.654, 6.962, 22.038], [3.22, 3.363, 19.622], [1.993, 8.441, 19.398], [9.849, 5.28, 20.258], [3.409, 8.701, 23.793], [7.368, 6.959, 23.419], [1.662, 0.046, 18.112], [10.034, 5.214, 22.324], [1.974, 2.956, 17.808], [7.16, 3.338, 18.13], [7.362, 3.464, 23.419], [3.375, 6.94, 21.845], [8.484, 7.026, 19.703], [3.122, 10.36, 19.647], [10.034, 8.709, 22.336], [3.368, 10.463, 21.848], [3.369, 3.45, 21.839], [3.407, 5.197, 23.799], [10.034, 1.712, 22.331], [0.967, 1.712, 23.862], [0.964, 5.212, 23.857], [7.365, 10.461, 23.427], [5.864, 8.759, 18.327], [6.161, 1.467, 16.317], [0.646, 3.462, 22.041], [2.119, 10.457, 23.437], [6.218, 8.707, 23.851], [0.647, 10.459, 22.053], [8.356, 3.479, 19.724], [3.327, 6.987, 19.734], [6.213, 5.21, 23.849], [2.005, 5.254, 19.332], [8.654, 5.218, 23.79], [8.843, 3.171, 14.36], [5.857, 1.749, 18.483], [4.604, 7.135, 18.235], [4.557, 3.334, 18.174], [2.117, 6.954, 23.43], [8.12, 0.002, 16.374], [7.357, 6.989, 18.035], [4.777, 1.711, 22.329], [9.796, 8.781, 19.959], [6.215, 1.717, 23.852], [9.777, 1.732, 20.196], [4.443, 8.727, 20.238], [4.785, 8.705, 22.326], [0.594, 1.718, 18.605], [5.893, 10.46, 22.043], [8.362, 4.067, 12.39], [2.118, 3.458, 23.428], [5.9, 6.956, 22.028], [7.236, 8.718, 19.891], [5.905, 5.696, 16.185], [0.238, 3.926, 14.456], [0.85, 6.762, 14.458], [4.233, 3.211, 15.321], [1.722, 8.171, 16.488], [0.61, 5.393, 13.434], [10.043, 3.686, 18.326], [4.905, 10.26, 12.935], [8.945, 1.766, 15.708], [10.157, 6.721, 18.176], [6.572, 8.908, 16.439], [1.99, 1.683, 20.04], [8.132, 5.031, 14.975], [4.953, 2.444, 11.438], [2.239, 3.602, 15.812], [7.077, 2.52, 11.536], [6.356, 4.894, 14.76], [4.576, 10.419, 18.271], [8.455, 1.581, 13.015], [0.351, 5.216, 18.789], [7.888, 7.282, 15.994], [5.851, 5.186, 18.319]]}, "structure_after_r2SCAN": {"cell_angstrom": [10.5, 10.5, 29.0], "elements": "Si Si Si O Si O Si O O O O Si Si Si Si O O Si O Si Si O O Si O Si O O Si O O Si O Si O Si Si O Si Si Si O O O O O O O O Si O O O O Si O O O O O O O O O O O O O O O O O O Hf Hf O O O O O O O O O Hf O O O O O O O O Hf O O O Hf O Hf O O Hf O Hf Hf Hf O O O Hf O O Hf Hf O O Hf O O Hf Hf O O O Hf Hf O O Hf Hf O Hf O O O O Hf Hf O O Hf O O O O O O O Ge O Ge O O O O O O Ho Ho Ge O O Ge Ho Ho", "tags": "1011110001110111010111011010011010000100011100000101010010010000010101112111121121112221222121112212112211222222221122221121211112112121121212211111111111111111111111", "positions_angstrom": [[4.676, 7.46, 13.325], [4.583, 10.281, 6.058], [4.521, 6.327, 10.432], [0.877, 10.485, 11.034], [2.172, 7.302, 15.394], [8.183, 3.793, 10.06], [7.96, 3.932, 8.444], [3.571, 0.845, 5.3], [2.392, 4.998, 7.562], [2.058, 4.756, 12.512], [5.748, 6.963, 9.576], [8.02, 0.373, 12.959], [2.43, 1.911, 5.817], [5.34, 2.404, 15.036], [4.28, 3.314, 10.224], [2.964, 0.836, 9.807], [4.439, 0.126, 7.661], [1.623, 3.647, 11.369], [9.932, 1.533, 7.316], [9.269, 4.942, 11.139], [9.861, 10.096, 10.664], [4.192, 7.05, 11.828], [4.771, 2.489, 8.839], [2.274, 0.738, 11.264], [5.022, 4.753, 10.505], [3.667, 1.329, 8.463], [3.166, 6.444, 9.608], [2.744, 3.464, 5.389], [8.448, 7.494, 6.615], [7.88, 10.253, 14.401], [1.838, 2.144, 11.972], [3.612, 7.319, 6.345], [3.529, 7.509, 14.462], [7.721, 10.218, 5.877], [0.664, 5.128, 5.696], [2.115, 6.365, 8.394], [6.062, 6.389, 8.084], [10.096, 6.106, 12.1], [2.249, 4.91, 5.937], [8.604, 1.15, 8.17], [9.87, 1.815, 5.713], [2.692, 3.671, 10.144], [9.95, 8.585, 10.173], [8.994, 10.034, 12.018], [9.361, 3.34, 5.375], [0.924, 1.578, 5.248], [7.606, 2.42, 7.985], [9.434, 7.773, 7.893], [8.337, 8.736, 5.574], [9.833, 7.225, 9.348], [4.711, 6.505, 7.223], [3.35, 10.415, 12.17], [7.852, 10.403, 7.489], [6.445, 3.448, 14.164], [9.651, 4.77, 6.119], [9.295, 4.494, 7.691], [0.713, 6.432, 9.133], [6.132, 10.405, 5.531], [3.072, 6.178, 5.289], [8.852, 6.131, 10.029], [4.128, 8.732, 5.759], [7.008, 7.414, 7.309], [8.808, 6.131, 5.785], [6.715, 4.896, 8.073], [2.352, 7.602, 7.355], [4.846, 1.156, 14.152], [8.712, 0.802, 5.133], [5.372, 8.926, 13.265], [2.51, 1.845, 7.444], [9.101, 0.67, 9.658], [6.555, 0.569, 12.137], [0.097, 3.92, 10.906], [8.583, 2.093, 23.77], [0.459, 9.197, 17.844], [8.388, 10.845, 19.736], [2.326, 5.931, 16.225], [9.614, 0.62, 18.018], [8.553, 3.844, 21.815], [4.34, 5.513, 20.136], [7.098, 0.431, 18.161], [0.898, 9.079, 23.843], [9.273, 9.146, 16.545], [7.188, 2.085, 20.018], [7.331, 5.627, 19.928], [4.707, 5.582, 22.3], [8.586, 9.086, 23.779], [8.55, 10.833, 21.823], [5.863, 6.337, 13.538], [5.827, 3.835, 22.003], [3.337, 2.086, 23.782], [8.556, 7.344, 21.814], [4.443, 2.062, 20.11], [0.583, 7.338, 22.014], [3.17, 3.733, 19.589], [1.935, 8.758, 19.309], [9.797, 5.668, 20.236], [3.339, 9.077, 23.77], [7.297, 7.335, 23.396], [1.631, 0.396, 18.087], [9.963, 5.59, 22.301], [1.915, 3.316, 17.778], [7.108, 3.717, 18.114], [7.292, 3.839, 23.396], [3.304, 7.315, 21.822], [8.428, 7.399, 19.683], [3.087, 10.733, 19.611], [9.963, 9.085, 22.313], [3.298, 10.838, 21.825], [3.298, 3.826, 21.816], [3.337, 5.573, 23.776], [9.964, 2.087, 22.308], [0.896, 2.088, 23.838], [0.894, 5.587, 23.834], [7.294, 10.837, 23.404], [5.819, 9.116, 18.285], [6.152, 1.841, 16.297], [0.575, 3.837, 22.017], [2.048, 10.833, 23.413], [6.148, 9.083, 23.827], [0.576, 10.834, 22.03], [8.299, 3.842, 19.702], [3.28, 7.348, 19.71], [6.142, 5.586, 23.825], [1.951, 5.615, 19.294], [8.584, 5.594, 23.766], [8.885, 3.504, 14.34], [5.814, 2.115, 18.449], [4.563, 7.488, 18.215], [4.506, 3.704, 18.144], [2.046, 7.329, 23.406], [8.091, 0.364, 16.346], [7.289, 7.341, 18.014], [4.706, 2.087, 22.306], [9.738, 9.14, 19.936], [6.144, 2.092, 23.829], [9.721, 2.092, 20.161], [4.373, 9.098, 20.208], [4.715, 9.081, 22.303], [0.55, 2.069, 18.583], [5.822, 10.836, 22.019], [8.324, 4.425, 12.409], [2.047, 3.833, 23.404], [5.829, 7.331, 22.005], [7.175, 9.08, 19.865], [5.861, 5.964, 16.177], [0.28, 4.249, 14.406], [1.006, 7.039, 14.245], [4.147, 3.428, 15.24], [1.656, 8.494, 16.359], [0.72, 5.635, 13.289], [9.993, 4.05, 18.323], [4.963, 10.565, 12.829], [8.966, 2.114, 15.687], [10.111, 7.08, 18.131], [6.526, 9.246, 16.403], [1.932, 2.052, 20.014], [8.14, 5.317, 15.013], [4.808, 2.451, 11.459], [2.213, 3.938, 15.795], [6.912, 2.918, 11.69], [6.38, 5.2, 14.758], [4.532, 10.785, 18.237], [8.48, 1.943, 12.958], [0.29, 5.584, 18.771], [7.823, 7.623, 16.003], [5.8, 5.547, 18.319]]}, "notes_on_the_results": {"known_limit": "Where our DFT code holds a lanthanide's 4f shell in the core, it uses pslibrary's PAW files with an added f projector. That projector was set by agreement with VASP, so a repeat in VASP isn't wholly independent. "}, "run_times": ["melt and quench of 2 cells with the learned potential PET-MAD, 64 runs (166 atoms): 2,345 to 5,804 s each on 4 vCPUs (AMD EPYC, Intel Xeon).", "r²SCAN relaxation in our DFT code, 127 runs (166 atoms): 104 to 1,293 s each on 16 vCPUs (AMD EPYC, Intel Xeon).", "HSE06 single point in our DFT code, 4 runs (166 atoms): 643 to 992 s each on 16 vCPUs (AMD EPYC)."]}